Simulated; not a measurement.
{"formula": "SrCaAg2As2", "space_group": "P-3m1", "property": "infrared spectrum", "method": {"name": "r²SCAN, from the harmonic vibrations at Γ and the Born charges", "program": "dft", "known_error": "In our tests of r²SCAN on 200 measured infrared and Raman lines of 41 crystals, half of the frequencies were within 1.6% and nine in ten within 7%, soft ones worst, but no intensity was compared with a measurement."}, "notes": ["By symmetry, the optical modes are 2A1g + 2Eg, seen in Raman spectra alone; and 3A2u + 3Eu, seen in infrared spectra alone.", "Only a few kinds of bond are examined in naming a mode's motion, so it may also stretch others.", "The lines are at their harmonic, transverse frequencies. Stability away from Γ wasn't calculated. Intensities are areas, averaged over directions and for a mole of the formula as it's written. A relative one has the largest as 100, and is null where symmetry forbids the line. Brackets give the direction of the field that is absorbed. Only the main shares of the kinetic energy are given."], "caution": "The crystal's structure or ground state is in some doubt; see the notes after the results.", "structure": {"cell": {"a": 4.499, "c": 8.063}, "sites": [["Sr", "1a", 0, 0, 0], ["Ca", "1b", 0, 0, 0.5], ["Ag", "2d", "1/3", "2/3", 0.2707], ["As", "2d", "1/3", "2/3", 0.7408]], "relaxed_in": "r²SCAN", "starting_structure": "a calculated one from the Open Quantum Materials Database"}, "values": {"infrared_active_lines": 6, "strongest_line_cm-1": null}, "ground_state": {"method": "r²SCAN", "program": "dft", "energy_above_hull_meV_per_atom": 19, "magnetic_order": "none"}, "notes_on_the_results": {"notes": ["In r²SCAN the gap is only 0.10 eV, just under our limit of 0.1 eV, below which the response to a field may not be converged. So the spectrum's numbers are only as calculated, and none but the number of lines counts as a value.", "The Born charges, as means over directions and each element's atoms, are 2.57 for Sr, 2.42 for Ca, 0.93 for Ag and −3.43 for As. A line's dipole needn't follow from the mean Born charges, since their principal values run from 0.29 to 1.25 for Ag.", "The highest longitudinal wave lies at 217 cm⁻¹.", "The remaining notes are on the crystal's structure and ground state.", "In r²SCAN, a gap as narrow as this crystal's is often half the real one, or less."]}, "run_times": {"this_property": ["r²SCAN DFPT Γ-point phonons, permittivity and Born charges with their ground state (6 atoms, 375 k-points, 1,215-point k-mesh for the density and further k-points of its own for the field's response): 87 s on 16 vCPUs (AMD EPYC).", "r²SCAN DFPT Γ-point phonons with their ground state (6 atoms, 1,352 k-points): 52 s on 16 vCPUs (AMD EPYC).", "Together these used 37 vCPU-minutes."]}}